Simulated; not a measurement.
{"formula": "C7H5Cl2NO", "space_group": "Cc", "property": "refractive index and optical absorption", "method": {"name": "r²SCAN+rVV10 by independent particles, moved to HSE06's gap, without excitons, local fields, phonons or spin–orbit coupling", "program": "dft", "known_error": "In our tests on three crystals of molecules or rare-gas atoms the refractive index was 6 to 9% too high, partly because their relaxed cells are denser than the measured ones."}, "notes": ["Local fields, which are strong in a molecule or a molecular ion, would lower the index most along its bonds, and can halve the birefringence, though they hardly changed a carbonate's.", "The onsets rest on HSE06's gap, which is too narrow in such crystals, and leave out excitons, which lower a real edge and so take back much of that error, or reverse it. In our two tests, that gap lay 0.3 and 0.4 eV above the measured edge of absorption.", "Coordinates of k are in the reciprocal axes of the conventional cell.", "The remaining notes are on the crystal's structure and ground state.", "In a crystal of molecules, the gap in r²SCAN+rVV10 was typically 35 to 45% narrower than by G₀W₀ in our tests."], "values": {"refractive_index_at_long_wavelengths": 1.8, "electronic_permittivity": 3.23, "refractive_index_at_589_nm": 1.85, "refractive_index_at_589_nm_by_polarisation": {"at 23° from c": 1.51, "along b": 1.98, "at 42° from a": 2.01}, "birefringence_at_long_wavelengths": 0.447, "birefringence_at_589_nm": 0.495, "abbe_number": 21, "onset_of_direct_absorption_at_1_per_μm_eV": 4.79, "onset_above_band_gap_eV": 0.16, "onset_of_direct_absorption_at_10_per_μm_eV": 4.79, "direct_absorption_at_589_nm_per_μm": 0, "efficiency_of_an_ideal_solar_cell_0.5_μm_thick_by_direct_absorption_percent": 0.0}, "structure": {"cell": {"a": 7.831, "b": 14.503, "c": 7.033, "beta": 108.22}, "sites": [["C", "4a", 0, 0.0232, 0], ["C", "4a", 0.0144, 0.072, 0.5098], ["C", "4a", 0.024, 0.2301, 0.0017], ["C", "4a", 0.1476, 0.0753, 0.1109], ["C", "4a", 0.1677, 0.118, 0.6241], ["C", "4a", 0.3042, 0.0316, 0.228], ["C", "4a", 0.3113, 0.0636, 0.7329], ["H", "4a", 0.0623, 0.302, 0.0434], ["H", "4a", 0.1748, 0.1925, 0.6279], ["H", "4a", 0.2528, 0.2044, 0.2176], ["H", "4a", 0.3785, 0.4438, 0.409], ["H", "4a", 0.4197, 0.0716, 0.313], ["O", "4a", 0.3855, 0.2904, 0.3676], ["N", "4a", 0.1472, 0.1714, 0.1143], ["Cl", "4a", 0.3311, 0.3638, 0.8694], ["Cl", "4a", 0.5075, 0.1158, 0.8799]], "relaxed_in": "r²SCAN+rVV10", "starting_structure": "a measured one from the Crystallography Open Database"}, "ground_state": {"method": "r²SCAN+rVV10", "program": "dft", "energy_above_hull_meV_per_atom": 268, "magnetic_order": "none"}, "notes_on_the_results": {"notes": ["Every transition is moved up by 0.79 eV, which makes the least direct gap 4.79 eV, as in HSE06. The band gap in HSE06 is 4.63 eV, and without phonons nothing is absorbed between the two.", "The transition across r²SCAN+rVV10's least direct gap, at a point near k = (0, 0.18, 0), is weak: its Kane energy 2|p|²/m is 0.91 eV, as a mean over polarisations. The first transition at that point whose mean Kane energy is 1 eV or more lies 0.09 eV higher. But absorption is strong just above that gap, so the transition across the least direct gap doesn't describe the edge.", "Up to 12 eV, the mean ε₂, smoothed by 0.1 eV, has 7 peaks, of which the lowest in energy and the most prominent are 6.8 at 5.0 eV, 4.8 at 5.6 eV, 2.9 at 6.9 eV and 3.4 at 11.4 eV.", "The remaining notes are on the crystal's structure and ground state.", "Its volume ends 6% smaller than in the measured structure from which it began. The calculation leaves out thermal and zero-point expansion."]}, "run_times": {"this_property": ["HSE06 single point with band energies (32 atoms, 20 k-points, bands at 5 k-points): 31 s on 16 vCPUs (AMD EPYC).", "r²SCAN+rVV10 single point with independent-particle optics (32 atoms, 48 k-points, 24-point k-mesh for the optics, 144 bands, k·p interpolation between the k-points): 24 s on 16 vCPUs (AMD EPYC).", "r²SCAN+rVV10 single point with independent-particle optics (32 atoms, 48 k-points, 1 k-point for the optics, 52 empty bands): 24 s on 16 vCPUs (AMD EPYC).", "Together these used 21 vCPU-minutes."]}}